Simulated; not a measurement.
{"formula": "Th3Si2", "space_group": "P4/mbm", "property": "relaxed structure and ground state", "method": {"name": "BLYP", "program": "dft", "in_general": "The crystal is relaxed with density functional theory in a plane-wave PAW code, using BLYP, a GGA functional, with spin. DFT starts from a learned potential's guess (PET-MAD or PET-OMat) where that lies near the starting structure, and from the starting structure too where the guess goes far. A few collinear magnetic orders are tried wherever a moment survives, and the relaxation keeps the starting symmetry unless such an order lowers it. All this is at 0 K, for perfectly ordered crystals, without zero-point energy, spin–orbit coupling, a Hubbard U or long-range dispersion forces."}, "notes": ["Thorium has no stable isotope, so this crystal is radioactive."], "structure": {"cell": {"a": 7.98, "c": 4.254}, "sites": [["Th", "2a", 0, 0, 0], ["Th", "4h", 0.1807, 0.6807, 0.5], ["Si", "4g", 0.3861, 0.8861, 0]], "relaxed_in": "BLYP", "starting_structure": "a calculated one from the Materials Project", "before_relaxation": {"space_group": "P4/mbm", "cell": {"a": 7.867, "c": 4.156}, "sites": [["Th", "2a", 0, 0, 0], ["Th", "4h", 0.1811, 0.6811, 0.5], ["Si", "4g", 0.3875, 0.8875, 0]]}}, "values": {"volume_Å3_per_atom": 27.09, "density_g_per_cm3": 9.22, "formation_energy_eV_per_atom": -0.535, "band_gap_eV": 0.0, "magnetic_order": "none"}, "notes_on_the_results": {"notes": ["Relaxed Th₃Si₂: space group P4/mbm, 10 atoms in the primitive cell, 27.09 Å³ per atom, 9.22 g/cm³", "Neighbours: Th1 has 4 Si at 3.21 Å and 8 Th at 3.62 Å. Th2 has 6 Si (2 at 3.15 and 4 at 3.21 Å) and 4 Th at 3.62 Å. Si has 1 Si at 2.57 Å and 8 Th (2 at 3.15 and 6 at 3.21 Å).", "Formation energy: −0.535 eV per atom, from fcc Th (space group Fm-3m) and Si (space group Fd-3m).", "Magnetism: no moments. No lower state came from starting with parallel or opposed spins.", "Band gap (BLYP): none, so it is a metal. The density of states at the Fermi level, averaged over about 0.1 eV, is 0.98 per eV per atom."]}, "run_times": {"this_calculation": ["The learned potential PET-MAD, first guess at the structure, which DFT may not use (10 atoms): 13 s on 4 vCPUs (AMD EPYC).", "BLYP single point, 10 runs: from 7 s (10 atoms, 54 k-points, spin-polarised) to 31 s (20 atoms, 64 k-points, spin-polarised, light settings) on 4 vCPUs, summing to 2.5 min.", "BLYP relaxation (10 atoms, 160 k-points, 6 steps): 13 s on 4 vCPUs (AMD EPYC).", "BLYP single point with band energies (10 atoms, 160 k-points, bands at 90 k-points): 14 s on 4 vCPUs (AMD EPYC).", "Together these used 13 vCPU-minutes."]}}